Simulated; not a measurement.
{"formula": "La3Zn4Ga2", "space_group": "C2/m", "property": "Bader charges", "method": {"name": "r²SCAN, with Bader's analysis of the density", "program": "our DFT code", "known_error": "In our tests on over 100 crystals, our DFT code's and VASP's mean charges of an element differed by 0.01 e in the median, and by about 0.3 e at most, in perchlorates, where our DFT code's match a calculation with all the electrons."}, "notes": ["A Bader charge is not an oxidation state: in a salt it's usually smaller, and in an alloy it also counts how the atoms share the space.", "Our own script averages the atoms' charges, and gives any maximum of the density on a bond between two like atoms of a non-metal or metalloid to those atoms.", "Electrons between the atoms, as in an electride, count as an atom's unless the density has a maximum there."], "caution": "The crystal's structure or ground state is in some doubt; see the notes after the results.", "structure": {"cell": {"a": 11.102, "b": 4.519, "c": 8.802, "beta": 108.32}, "sites": [["La", "2a", 0, 0, 0], ["La", "4i", 0.3314, 0, 0.3329], ["Zn", "4i", 0.0574, 0, 0.3925], ["Zn", "4i", 0.2841, 0, 0.9519], ["Ga", "4i", 0.3934, 0, 0.7261]], "relaxed_in": "r²SCAN", "starting_structure": "a calculated one from the Alexandria database"}, "values": {"mean_charges_e": {"La": 1.41, "Zn": -0.57, "Ga": -0.97}, "mean_basin_volumes_Å3": {"La": 23.9, "Zn": 21.7, "Ga": 25.5}}, "ground_state": {"method": "r²SCAN", "program": "our DFT code", "energy_above_hull_meV_per_atom": 28, "magnetic_order": "ferromagnetic"}, "notes_on_the_results": {"notes": ["The remaining notes are on the crystal's structure and ground state.", "DFT often gives a metal weak moments that the real one lacks, so this one's may not be real."]}, "run_times": {"this_property": ["Our DFT code, r²SCAN single point with Bader charges (9 atoms, 480 k-points, spin-polarised): 55 s on 16 vCPUs (AMD EPYC)."]}}